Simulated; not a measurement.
{"material": "amorphous Sc₀.₈Zr₀.₂O₀.₉₇N₀.₄₂ on 4H-SiC", "family": "amorphous insulators on GaN and silicon carbide", "design": {"channel": "4H-SiC", "host": "Sc", "guest": "Zr", "share": 0.2, "nitrogen": 0.3}, "what": "one periodic stack of partly crystallised Sc₀.₈Zr₀.₂O₀.₉₇N₀.₄₂ and 4H-SiC(0001), with two interfaces", "formula": "Sc36Zr9C120H24N22O51Si120", "method": "Quenched from the melt with the learned potential PET-MAD, and partly relaxed in r²SCAN with the channel's inner planes held. The barriers use this stack's line-up, HSE06 edges for the channel, and dielectric-dependent PBE0 edges for the vibrating glass. The channel is two mirrored halves, whose backs are capped with hydrogen and face each other across a gap.", "check_against_measurements": {"summary": "Barriers for holes were compared with 18 photoemission values from three groups, mostly of simple oxides on GaN. A change of insulator within one group's values was 0.63 eV off, against 1.03 eV for predicting no change, but among the metal oxides alone it was hardly better than predicting no change. Barriers for electrons failed the same check (1.6 eV off, no better than no change), and oxynitrides, the interface's own dipole and the other properties are unchecked.", "properties": {"barrier for holes": {"bar": "missed, with an error in a change of 0.63 eV, where 0.5 was allowed and predicting no change gives 1.03", "least_change_taken_as_resolved": "0.65 eV"}}, "failed": {"barrier for electrons": "an error in a change of 1.63 eV, against a bar of 0.50 and 1.60 for predicting no change"}}, "known_limit": "Against 12 measured cases on GaN and SiC, ten of this method's conduction edges were within about 0.8 eV, as often high as low. MgO's was about 3 eV too low, and that of an oxide of Al and Ti 1.5 eV too high. So a change in the barrier for electrons between insulators was no better than predicting none.", "caveats": ["By our own rule, a cell is partly crystallised if its cations' strongest Bragg peak is over half a perfect crystal's. Glassy ones have 0.15 to 0.4 of it, and some lie between.", "The hybrid's gaps of these glasses can miss those of real films by about 2 eV either way. Silica's is 9.9 eV against a measured 8.9 (Afanas'ev and Stesmans, 2000), and MgO's barriers on GaN are 2.3 eV for holes and 0.1 for electrons, against a measured 1.2 and 2.8 (Supardan and colleagues, 2019)."], "quench_ps": 13.8, "partly_crystallised": true, "strongest_bragg_peak_of_the_cations": 0.505, "barriers_ev": {"electrons": 0.122, "holes": 0.745}, "r2scan_gap_at_one_k_point_ev": 1.32, "largest_force_left_ev_angstrom": 0.057, "structure_from_learned_potential": {"lattice_angstrom": [[9.228, 5.328, 0.0], [-9.228, 5.328, 0.0], [0.0, 0.0, 46.164]], "sites_fractional": [["Si", 0.0013, 0.5047, 0.5941], ["Si", 0.1658, 0.8371, 0.5932], ["Si", 0.003, 0.0048, 0.5938], ["Si", 0.1675, 0.3374, 0.594], ["Si", 0.3327, 0.6714, 0.5935], ["Si", 0.3348, 0.1731, 0.5954], ["Si", 0.5002, 0.504, 0.594], ["Si", 0.6659, 0.8372, 0.5934], ["Si", 0.5002, 0.0047, 0.5928], ["Si", 0.6663, 0.3387, 0.5932], ["Si", 0.8336, 0.6727, 0.5939], ["Si", 0.8343, 0.1714, 0.5931], ["C", 0.1674, 0.6711, 0.58], ["C", 0.3333, 0.0043, 0.5805], ["C", 0.1684, 0.171, 0.5801], ["C", 0.3345, 0.5051, 0.5805], ["C", 0.4995, 0.8374, 0.58], ["C", 0.5002, 0.338, 0.5803], ["C", 0.6657, 0.6701, 0.5801], ["C", 0.8342, 0.0035, 0.5807], ["C", 0.6667, 0.1709, 0.5801], ["C", 0.8336, 0.5041, 0.5802], ["C", 0.0008, 0.8372, 0.5798], ["C", 0.0005, 0.3371, 0.5799], ["Si", 0.1667, 0.6673, 0.5391], ["Si", 0.333, 0.0008, 0.5393], ["Si", 0.1671, 0.1673, 0.5394], ["Si", 0.3336, 0.5008, 0.5393], ["Si", 0.4996, 0.8337, 0.539], ["Si", 0.4998, 0.3342, 0.5393], ["Si", 0.6663, 0.6669, 0.5392], ["Si", 0.8338, 0.0006, 0.5393], ["Si", 0.6667, 0.1676, 0.539], ["Si", 0.8333, 0.5006, 0.5393], ["Si", 0.0002, 0.834, 0.5391], ["Si", 0.0001, 0.3338, 0.5392], ["C", 0.1667, 0.5, 0.5256], ["C", 0.3333, 0.8333, 0.5256], ["C", 0.1667, 1.0, 0.5256], ["C", 0.3333, 0.3333, 0.5256], ["C", 0.5, 0.6667, 0.5256], ["C", 0.5, 0.1667, 0.5256], ["C", 0.6667, 0.5, 0.5256], ["C", 0.8333, 0.8333, 0.5256], ["C", 0.6667, 1.0, 0.5256], ["C", 0.8333, 0.3333, 0.5256], ["C", 0.0, 0.6667, 0.5256], ["C", 0.0, 0.1667, 0.5256], ["Si", 0.1667, 0.5, 0.4845], ["Si", 0.3333, 0.8333, 0.4845], ["Si", 0.1667, 1.0, 0.4845], ["Si", 0.3333, 0.3333, 0.4845], ["Si", 0.5, 0.6667, 0.4845], ["Si", 0.5, 0.1667, 0.4845], ["Si", 0.6667, 0.5, 0.4845], ["Si", 0.8333, 0.8333, 0.4845], ["Si", 0.6667, 1.0, 0.4845], ["Si", 0.8333, 0.3333, 0.4845], ["Si", 0.0, 0.6667, 0.4845], ["Si", 0.0, 0.1667, 0.4845], ["C", 0.1667, 0.6667, 0.4709], ["C", 0.3333, 0.0, 0.4709], ["C", 0.1667, 0.1667, 0.4709], ["C", 0.3333, 0.5, 0.4709], ["C", 0.5, 0.8333, 0.4709], ["C", 0.5, 0.3333, 0.4709], ["C", 0.6667, 0.6667, 0.4709], ["C", 0.8333, 0.0, 0.4709], ["C", 0.6667, 0.1667, 0.4709], ["C", 0.8333, 0.5, 0.4709], ["C", 0.0, 0.8333, 0.4709], ["C", 0.0, 0.3333, 0.4709], ["Si", 0.1667, 0.6667, 0.43], ["Si", 0.3333, 0.0, 0.43], ["Si", 0.1667, 0.1667, 0.43], ["Si", 0.3333, 0.5, 0.43], ["Si", 0.5, 0.8333, 0.43], ["Si", 0.5, 0.3333, 0.43], ["Si", 0.6667, 0.6667, 0.43], ["Si", 0.8333, 0.0, 0.43], ["Si", 0.6667, 0.1667, 0.43], ["Si", 0.8333, 0.5, 0.43], ["Si", 0.0, 0.8333, 0.43], ["Si", 0.0, 0.3333, 0.43], ["C", 1.0, 0.5, 0.4165], ["C", 0.1667, 0.8333, 0.4165], ["C", 0.0, 0.0, 0.4165], ["C", 0.1667, 0.3333, 0.4165], ["C", 0.3333, 0.6667, 0.4165], ["C", 0.3333, 0.1667, 0.4165], ["C", 0.5, 0.5, 0.4165], ["C", 0.6667, 0.8333, 0.4165], ["C", 0.5, 1.0, 0.4165], ["C", 0.6667, 0.3333, 0.4165], ["C", 0.8333, 0.6667, 0.4165], ["C", 0.8333, 0.1667, 0.4165], ["Si", 1.0, 0.5, 0.3755], ["Si", 0.1667, 0.8333, 0.3755], ["Si", 0.0, 0.0, 0.3755], ["Si", 0.1667, 0.3333, 0.3755], ["Si", 0.3333, 0.6667, 0.3755], ["Si", 0.3333, 0.1667, 0.3755], ["Si", 0.5, 0.5, 0.3755], ["Si", 0.6667, 0.8333, 0.3755], ["Si", 0.5, 1.0, 0.3755], ["Si", 0.6667, 0.3333, 0.3755], ["Si", 0.8333, 0.6667, 0.3755], ["Si", 0.8333, 0.1667, 0.3755], ["C", 0.1667, 0.6667, 0.3618], ["C", 0.3333, 0.0, 0.3618], ["C", 0.1667, 0.1667, 0.3618], ["C", 0.3333, 0.5, 0.3618], ["C", 0.5, 0.8333, 0.3618], ["C", 0.5, 0.3333, 0.3618], ["C", 0.6667, 0.6667, 0.3618], ["C", 0.8333, 0.0, 0.3618], ["C", 0.6667, 0.1667, 0.3618], ["C", 0.8333, 0.5, 0.3618], ["C", 0.0, 0.8333, 0.3618], ["C", 0.0, 0.3333, 0.3618], ["H", 0.1667, 0.6667, 0.3386], ["H", 0.3333, 0.0, 0.3386], ["H", 0.1667, 0.1667, 0.3386], ["H", 0.3333, 0.5, 0.3386], ["H", 0.5, 0.8333, 0.3386], ["H", 0.5, 0.3333, 0.3386], ["H", 0.6667, 0.6667, 0.3386], ["H", 0.8333, 0.0, 0.3386], ["H", 0.6667, 0.1667, 0.3386], ["H", 0.8333, 0.5, 0.3386], ["H", 0.0, 0.8333, 0.3386], ["H", 0.0, 0.3333, 0.3386], ["Si", 0.9986, 0.5004, 0.0004], ["Si", 0.1655, 0.8357, 0.0039], ["Si", 1.0, 0.0006, 0.9992], ["Si", 0.1683, 0.3331, 0.9989], ["Si", 0.3345, 0.6678, 0.9974], ["Si", 0.3289, 0.1641, 0.9995], ["Si", 0.4991, 0.4974, 0.9993], ["Si", 0.6668, 0.8327, 0.9997], ["Si", 0.4987, 0.0012, 0.9974], ["Si", 0.6662, 0.3345, 0.9995], ["Si", 0.8285, 0.6637, 0.9978], ["Si", 0.8364, 0.168, 0.9987], ["C", 0.1675, 0.6667, 0.0139], ["C", 0.3345, 0.0017, 0.014], ["C", 0.165, 0.166, 0.0137], ["C", 0.3342, 0.5011, 0.0126], ["C", 0.5004, 0.8343, 0.0126], ["C", 0.4985, 0.3315, 0.0134], ["C", 0.6654, 0.6658, 0.013], ["C", 0.8324, 0.9994, 0.0133], ["C", 0.6672, 0.1676, 0.0125], ["C", 0.8314, 0.5007, 0.0134], ["C", 0.9944, 0.831, 0.0133], ["C", 0.0014, 0.3343, 0.0137], ["Si", 0.1673, 0.6669, 0.0546], ["Si", 0.3338, 0.0003, 0.0546], ["Si", 0.1662, 0.1667, 0.0543], ["Si", 0.3335, 0.5005, 0.0538], ["Si", 0.5001, 0.8336, 0.0537], ["Si", 0.4996, 0.3329, 0.0542], ["Si", 0.6665, 0.6665, 0.0541], ["Si", 0.8329, 0.0, 0.0541], ["Si", 0.6667, 0.1668, 0.0537], ["Si", 0.8327, 0.5001, 0.0543], ["Si", 0.9988, 0.8326, 0.0544], ["Si", 0.0002, 0.3333, 0.0542], ["C", 0.1667, 0.5, 0.0681], ["C", 0.3333, 0.8333, 0.0681], ["C", 0.1667, 1.0, 0.0681], ["C", 0.3333, 0.3333, 0.0681], ["C", 0.5, 0.6667, 0.0681], ["C", 0.5, 0.1667, 0.0681], ["C", 0.6667, 0.5, 0.0681], ["C", 0.8333, 0.8333, 0.0681], ["C", 0.6667, 1.0, 0.0681], ["C", 0.8333, 0.3333, 0.0681], ["C", 0.0, 0.6667, 0.0681], ["C", 0.0, 0.1667, 0.0681], ["Si", 0.1667, 0.5, 0.1091], ["Si", 0.3333, 0.8333, 0.1091], ["Si", 0.1667, 1.0, 0.1091], ["Si", 0.3333, 0.3333, 0.1091], ["Si", 0.5, 0.6667, 0.1091], ["Si", 0.5, 0.1667, 0.1091], ["Si", 0.6667, 0.5, 0.1091], ["Si", 0.8333, 0.8333, 0.1091], ["Si", 0.6667, 1.0, 0.1091], ["Si", 0.8333, 0.3333, 0.1091], ["Si", 0.0, 0.6667, 0.1091], ["Si", 0.0, 0.1667, 0.1091], ["C", 0.1667, 0.6667, 0.1227], ["C", 0.3333, 0.0, 0.1227], ["C", 0.1667, 0.1667, 0.1227], ["C", 0.3333, 0.5, 0.1227], ["C", 0.5, 0.8333, 0.1227], ["C", 0.5, 0.3333, 0.1227], ["C", 0.6667, 0.6667, 0.1227], ["C", 0.8333, 0.0, 0.1227], ["C", 0.6667, 0.1667, 0.1227], ["C", 0.8333, 0.5, 0.1227], ["C", 0.0, 0.8333, 0.1227], ["C", 0.0, 0.3333, 0.1227], ["Si", 0.1667, 0.6667, 0.1636], ["Si", 0.3333, 0.0, 0.1636], ["Si", 0.1667, 0.1667, 0.1636], ["Si", 0.3333, 0.5, 0.1636], ["Si", 0.5, 0.8333, 0.1636], ["Si", 0.5, 0.3333, 0.1636], ["Si", 0.6667, 0.6667, 0.1636], ["Si", 0.8333, 0.0, 0.1636], ["Si", 0.6667, 0.1667, 0.1636], ["Si", 0.8333, 0.5, 0.1636], ["Si", 0.0, 0.8333, 0.1636], ["Si", 0.0, 0.3333, 0.1636], ["C", 1.0, 0.5, 0.1771], ["C", 0.1667, 0.8333, 0.1771], ["C", 0.0, 0.0, 0.1771], ["C", 0.1667, 0.3333, 0.1771], ["C", 0.3333, 0.6667, 0.1771], ["C", 0.3333, 0.1667, 0.1771], ["C", 0.5, 0.5, 0.1771], ["C", 0.6667, 0.8333, 0.1771], ["C", 0.5, 1.0, 0.1771], ["C", 0.6667, 0.3333, 0.1771], ["C", 0.8333, 0.6667, 0.1771], ["C", 0.8333, 0.1667, 0.1771], ["Si", 1.0, 0.5, 0.2182], ["Si", 0.1667, 0.8333, 0.2182], ["Si", 0.0, 0.0, 0.2182], ["Si", 0.1667, 0.3333, 0.2182], ["Si", 0.3333, 0.6667, 0.2182], ["Si", 0.3333, 0.1667, 0.2182], ["Si", 0.5, 0.5, 0.2182], ["Si", 0.6667, 0.8333, 0.2182], ["Si", 0.5, 1.0, 0.2182], ["Si", 0.6667, 0.3333, 0.2182], ["Si", 0.8333, 0.6667, 0.2182], ["Si", 0.8333, 0.1667, 0.2182], ["C", 0.1667, 0.6667, 0.2318], ["C", 0.3333, 0.0, 0.2318], ["C", 0.1667, 0.1667, 0.2318], ["C", 0.3333, 0.5, 0.2318], ["C", 0.5, 0.8333, 0.2318], ["C", 0.5, 0.3333, 0.2318], ["C", 0.6667, 0.6667, 0.2318], ["C", 0.8333, 0.0, 0.2318], ["C", 0.6667, 0.1667, 0.2318], ["C", 0.8333, 0.5, 0.2318], ["C", 0.0, 0.8333, 0.2318], ["C", 0.0, 0.3333, 0.2318], ["H", 0.1667, 0.6667, 0.255], ["H", 0.3333, 0.0, 0.255], ["H", 0.1667, 0.1667, 0.255], ["H", 0.3333, 0.5, 0.255], ["H", 0.5, 0.8333, 0.255], ["H", 0.5, 0.3333, 0.255], ["H", 0.6667, 0.6667, 0.255], ["H", 0.8333, 0.0, 0.255], ["H", 0.6667, 0.1667, 0.255], ["H", 0.8333, 0.5, 0.255], ["H", 0.0, 0.8333, 0.255], ["H", 0.0, 0.3333, 0.255], ["O", 0.1669, 0.0008, 0.6805], ["N", 0.7194, 0.8069, 0.7869], ["Sc", 0.3314, 0.0079, 0.6553], ["O", 0.1683, 0.7567, 0.7941], ["Sc", 0.848, 0.9916, 0.9389], ["O", 0.6738, 0.5225, 0.6799], ["O", 0.1773, 0.1741, 0.746], ["Sc", 0.3797, 0.9018, 0.7806], ["O", 0.6632, 0.3384, 0.6297], ["O", 0.8723, 0.3508, 0.9127], ["Sc", 0.1673, 0.7186, 0.9519], ["N", 0.3438, 0.8515, 0.6827], ["O", 0.351, 0.0166, 0.8154], ["O", 0.0137, 0.4394, 0.8039], ["Sc", 0.6561, 0.9341, 0.8126], ["O", 0.9856, 0.3338, 0.7404], ["O", 0.8278, 0.0254, 0.7412], ["Zr", 0.9744, 0.4738, 0.7137], ["N", 0.0032, 0.5142, 0.9636], ["Sc", 0.3186, 0.6849, 0.7145], ["Sc", 0.9959, 0.6881, 0.7673], ["O", 0.8516, 0.5367, 0.7367], ["N", 0.3255, 0.5375, 0.7437], ["Zr", 0.7583, 0.6935, 0.8209], ["Sc", 0.6688, 0.8743, 0.8815], ["O", 0.9358, 0.6861, 0.8456], ["Sc", 0.8881, 0.4884, 0.8282], ["O", 0.3239, 0.1594, 0.9647], ["O", 0.2365, 0.3926, 0.7997], ["Sc", 0.8336, 0.5124, 0.6535], ["O", 0.6095, 0.5436, 0.8441], ["O", 0.814, 0.6517, 0.9622], ["O", 0.9816, 0.8476, 0.7407], ["N", 0.9584, 0.2207, 0.86], ["Sc", 0.1682, 0.0069, 0.7243], ["N", 0.8481, 0.1719, 0.9617], ["O", 0.9628, 0.8146, 0.7962], ["Sc", 0.4699, 0.2989, 0.939], ["O", 0.6287, 0.0115, 0.8502], ["N", 0.4238, 0.7425, 0.792], ["Sc", 0.3323, 0.504, 0.6582], ["O", 0.113, 0.9528, 0.8651], ["O", 0.6692, 0.8264, 0.9628], ["N", 0.8251, 0.8306, 0.6846], ["Sc", 0.8551, 0.5175, 0.9345], ["O", 0.6308, 0.5781, 0.7427], ["Sc", 0.6133, 0.4231, 0.8788], ["N", 0.0159, 0.1841, 0.6856], ["O", 0.6021, 0.0698, 0.7893], ["Sc", 0.5014, 0.845, 0.6571], ["O", 0.501, 0.1647, 0.6806], ["Sc", 0.5402, 0.7063, 0.7586], ["Zr", 0.9271, 0.9669, 0.7763], ["Sc", 0.1929, 0.3422, 0.7177], ["O", 0.9885, 0.6672, 0.6816], ["O", 0.6533, 0.0189, 0.6832], ["O", 0.765, 0.5886, 0.9029], ["Sc", 0.9867, 0.8437, 0.657], ["O", 0.5384, 0.7235, 0.9082], ["O", 0.5062, 0.4882, 0.964], ["Sc", 0.2826, 0.2453, 0.786], ["O", 0.668, 0.3432, 0.9631], ["N", 0.1072, 0.0874, 0.8091], ["O", 0.9942, 0.9916, 0.9645], ["Sc", 0.7998, 0.1815, 0.7603], ["N", 0.8367, 0.3477, 0.68], ["O", 0.4997, 0.5066, 0.6306], ["N", 0.3265, 0.3437, 0.6833], ["N", 0.1599, 0.5109, 0.6857], ["Sc", 0.492, 0.3406, 0.6625], ["O", 0.0115, 0.0057, 0.6293], ["Sc", 0.6548, 0.4192, 0.76], ["O", 0.4918, 0.6826, 0.6796], ["Zr", 0.1369, 0.9138, 0.824], ["O", 0.7997, 0.5334, 0.7931], ["O", 0.5848, 0.2542, 0.9076], ["O", 0.6545, 0.2196, 0.7383], ["Zr", 0.2273, 0.5655, 0.7805], ["O", 0.0479, 0.6985, 0.9171], ["Sc", 0.0357, 0.2674, 0.8186], ["O", 0.1667, 0.84, 0.6298], ["Sc", 0.1692, 0.1753, 0.6567], ["O", 0.4842, 0.4368, 0.9084], ["Sc", 0.7928, 0.6637, 0.7134], ["N", 0.1676, 0.3408, 0.6308], ["O", 0.5034, 0.0084, 0.6293], ["Sc", 0.9584, 0.771, 0.8894], ["N", 0.0064, 0.5112, 0.6308], ["Sc", 0.5544, 0.1817, 0.8182], ["O", 0.4979, 0.8629, 0.7362], ["O", 0.1424, 0.6504, 0.7414], ["Sc", 0.6674, 0.6849, 0.6555], ["Sc", 0.9765, 0.0368, 0.8647], ["O", 0.8286, 0.1779, 0.629], ["O", 0.8657, 0.1107, 0.7954], ["Sc", 0.6705, 0.1683, 0.9389], ["Sc", 0.675, 0.1838, 0.6559], ["O", 0.3334, 0.6801, 0.63], ["Zr", 0.0002, 0.3336, 0.6563], ["N", 0.3426, 0.1795, 0.6321], ["N", 0.8318, 0.6826, 0.6305], ["Zr", 0.5027, 0.0363, 0.716], ["N", 0.4985, 0.0063, 0.9608], ["O", 0.3346, 0.0013, 0.7421], ["N", 0.3286, 0.6794, 0.9606], ["O", 0.7885, 0.878, 0.8427], ["N", 0.6899, 0.0298, 0.9099], ["Sc", 0.6206, 0.6225, 0.9306], ["Sc", 0.0184, 0.3512, 0.9432], ["Zr", 0.8325, 0.0137, 0.6981], ["O", 0.6528, 0.8345, 0.6289], ["O", 0.1687, 0.333, 0.964], ["O", 0.4963, 0.2944, 0.7884], ["Sc", 0.5059, 0.8398, 0.9403], ["Sc", 0.1623, 0.6771, 0.6578], ["N", 0.874, 0.9091, 0.8996], ["Zr", 0.7686, 0.2016, 0.8766], ["N", 0.7105, 0.3231, 0.8475]]}, "structure_after_r2scan": {"lattice_angstrom": [[9.228, 5.328, 0.0], [-9.228, 5.328, 0.0], [0.0, 0.0, 46.164]], "sites_fractional": [["Si", 0.0008, 0.5015, 0.5943], ["Si", 0.1651, 0.8337, 0.5934], ["Si", 0.0019, 0.0015, 0.5938], ["Si", 0.1666, 0.3339, 0.5942], ["Si", 0.332, 0.6681, 0.5937], ["Si", 0.3343, 0.1695, 0.5955], ["Si", 0.4994, 0.5008, 0.5941], ["Si", 0.6654, 0.834, 0.5936], ["Si", 0.4994, 0.0011, 0.593], ["Si", 0.6653, 0.3352, 0.5934], ["Si", 0.8326, 0.6695, 0.5942], ["Si", 0.833, 0.1678, 0.5931], ["C", 0.1669, 0.6684, 0.5802], ["C", 0.3327, 0.0011, 0.5807], ["C", 0.1676, 0.1678, 0.5803], ["C", 0.3337, 0.5022, 0.5807], ["C", 0.4991, 0.8345, 0.5802], ["C", 0.4998, 0.3352, 0.5805], ["C", 0.6649, 0.6674, 0.5803], ["C", 0.8333, 0.0005, 0.5808], ["C", 0.6658, 0.1679, 0.5802], ["C", 0.8328, 0.5011, 0.5805], ["C", 0.0002, 0.8345, 0.58], ["C", 0.9996, 0.334, 0.58], ["Si", 0.1666, 0.6668, 0.5392], ["Si", 0.3329, 0.0002, 0.5394], ["Si", 0.167, 0.1668, 0.5395], ["Si", 0.3334, 0.5003, 0.5394], ["Si", 0.4995, 0.8332, 0.5391], ["Si", 0.4997, 0.3337, 0.5394], ["Si", 0.6661, 0.6664, 0.5393], ["Si", 0.8336, 0.0, 0.5394], ["Si", 0.6665, 0.1671, 0.539], ["Si", 0.8332, 0.5001, 0.5394], ["Si", 0.0001, 0.8334, 0.5392], ["Si", 0.9999, 0.3333, 0.5393], ["C", 0.1667, 0.5, 0.5256], ["C", 0.3333, 0.8333, 0.5256], ["C", 0.1667, 1.0, 0.5256], ["C", 0.3333, 0.3333, 0.5256], ["C", 0.5, 0.6667, 0.5256], ["C", 0.5, 0.1667, 0.5256], ["C", 0.6667, 0.5, 0.5256], ["C", 0.8333, 0.8333, 0.5256], ["C", 0.6667, 1.0, 0.5256], ["C", 0.8333, 0.3333, 0.5256], ["C", 0.0, 0.6667, 0.5256], ["C", 0.0, 0.1667, 0.5256], ["Si", 0.1667, 0.5, 0.4845], ["Si", 0.3333, 0.8333, 0.4845], ["Si", 0.1667, 1.0, 0.4845], ["Si", 0.3333, 0.3333, 0.4845], ["Si", 0.5, 0.6667, 0.4845], ["Si", 0.5, 0.1667, 0.4845], ["Si", 0.6667, 0.5, 0.4845], ["Si", 0.8333, 0.8333, 0.4845], ["Si", 0.6667, 1.0, 0.4845], ["Si", 0.8333, 0.3333, 0.4845], ["Si", 0.0, 0.6667, 0.4845], ["Si", 0.0, 0.1667, 0.4845], ["C", 0.1667, 0.6667, 0.4709], ["C", 0.3333, 0.0, 0.4709], ["C", 0.1667, 0.1667, 0.4709], ["C", 0.3333, 0.5, 0.4709], ["C", 0.5, 0.8333, 0.4709], ["C", 0.5, 0.3333, 0.4709], ["C", 0.6667, 0.6667, 0.4709], ["C", 0.8333, 0.0, 0.4709], ["C", 0.6667, 0.1667, 0.4709], ["C", 0.8333, 0.5, 0.4709], ["C", 0.0, 0.8333, 0.4709], ["C", 0.0, 0.3333, 0.4709], ["Si", 0.1667, 0.6667, 0.43], ["Si", 0.3333, 0.0, 0.43], ["Si", 0.1667, 0.1667, 0.43], ["Si", 0.3333, 0.5, 0.43], ["Si", 0.5, 0.8333, 0.43], ["Si", 0.5, 0.3333, 0.43], ["Si", 0.6667, 0.6667, 0.43], ["Si", 0.8333, 0.0, 0.43], ["Si", 0.6667, 0.1667, 0.43], ["Si", 0.8333, 0.5, 0.43], ["Si", 0.0, 0.8333, 0.43], ["Si", 0.0, 0.3333, 0.43], ["C", 1.0, 0.5, 0.4165], ["C", 0.1667, 0.8333, 0.4165], ["C", 0.0, 0.0, 0.4165], ["C", 0.1667, 0.3333, 0.4165], ["C", 0.3333, 0.6667, 0.4165], ["C", 0.3333, 0.1667, 0.4165], ["C", 0.5, 0.5, 0.4165], ["C", 0.6667, 0.8333, 0.4165], ["C", 0.5, 1.0, 0.4165], ["C", 0.6667, 0.3333, 0.4165], ["C", 0.8333, 0.6667, 0.4165], ["C", 0.8333, 0.1667, 0.4165], ["Si", 1.0, 0.5, 0.3755], ["Si", 0.1667, 0.8333, 0.3755], ["Si", 0.0, 0.0, 0.3755], ["Si", 0.1667, 0.3333, 0.3755], ["Si", 0.3333, 0.6667, 0.3755], ["Si", 0.3333, 0.1667, 0.3755], ["Si", 0.5, 0.5, 0.3755], ["Si", 0.6667, 0.8333, 0.3755], ["Si", 0.5, 1.0, 0.3755], ["Si", 0.6667, 0.3333, 0.3755], ["Si", 0.8333, 0.6667, 0.3755], ["Si", 0.8333, 0.1667, 0.3755], ["C", 0.1667, 0.6667, 0.3618], ["C", 0.3333, 0.0, 0.3618], ["C", 0.1667, 0.1667, 0.3618], ["C", 0.3333, 0.5, 0.3618], ["C", 0.5, 0.8333, 0.3618], ["C", 0.5, 0.3333, 0.3618], ["C", 0.6667, 0.6667, 0.3618], ["C", 0.8333, 0.0, 0.3618], ["C", 0.6667, 0.1667, 0.3618], ["C", 0.8333, 0.5, 0.3618], ["C", 0.0, 0.8333, 0.3618], ["C", 0.0, 0.3333, 0.3618], ["H", 0.1667, 0.6667, 0.3386], ["H", 0.3333, 0.0, 0.3386], ["H", 0.1667, 0.1667, 0.3386], ["H", 0.3333, 0.5, 0.3386], ["H", 0.5, 0.8333, 0.3386], ["H", 0.5, 0.3333, 0.3386], ["H", 0.6667, 0.6667, 0.3386], ["H", 0.8333, 0.0, 0.3386], ["H", 0.6667, 0.1667, 0.3386], ["H", 0.8333, 0.5, 0.3386], ["H", 0.0, 0.8333, 0.3386], ["H", 0.0, 0.3333, 0.3386], ["Si", 0.9955, 0.4943, 0.0006], ["Si", 0.1668, 0.8363, 0.0098], ["Si", 0.0006, 0.0003, 0.9992], ["Si", 0.1689, 0.3318, 0.999], ["Si", 0.3373, 0.6655, 0.9975], ["Si", 0.3287, 0.1637, 0.9996], ["Si", 0.5, 0.4957, 0.9992], ["Si", 0.6676, 0.8302, 0.9996], ["Si", 0.5009, 0.9983, 0.9975], ["Si", 0.6658, 0.3312, 0.9996], ["Si", 0.8281, 0.6595, 0.9979], ["Si", 0.8369, 0.1653, 0.9986], ["C", 0.1672, 0.6667, 0.0127], ["C", 0.3358, 0.0009, 0.014], ["C", 0.1652, 0.1646, 0.0138], ["C", 0.3349, 0.4995, 0.0126], ["C", 0.5011, 0.8317, 0.0127], ["C", 0.4987, 0.3296, 0.0133], ["C", 0.6664, 0.664, 0.0129], ["C", 0.833, 0.9972, 0.0132], ["C", 0.6676, 0.1654, 0.0126], ["C", 0.8312, 0.4978, 0.0136], ["C", 0.9955, 0.8294, 0.013], ["C", 0.002, 0.3324, 0.0138], ["Si", 0.1672, 0.6663, 0.0552], ["Si", 0.3351, 0.0014, 0.0554], ["Si", 0.1662, 0.167, 0.0542], ["Si", 0.3343, 0.5003, 0.0537], ["Si", 0.501, 0.833, 0.0537], ["Si", 0.4996, 0.3328, 0.0541], ["Si", 0.6663, 0.6657, 0.0539], ["Si", 0.833, 0.0001, 0.054], ["Si", 0.6672, 0.1662, 0.0536], ["Si", 0.8319, 0.4988, 0.0543], ["Si", 0.9978, 0.8324, 0.0552], ["Si", 0.9996, 0.3323, 0.0542], ["C", 0.1667, 0.5, 0.0681], ["C", 0.3333, 0.8333, 0.0681], ["C", 0.1667, 1.0, 0.0681], ["C", 0.3333, 0.3333, 0.0681], ["C", 0.5, 0.6667, 0.0681], ["C", 0.5, 0.1667, 0.0681], ["C", 0.6667, 0.5, 0.0681], ["C", 0.8333, 0.8333, 0.0681], ["C", 0.6667, 1.0, 0.0681], ["C", 0.8333, 0.3333, 0.0681], ["C", 0.0, 0.6667, 0.0681], ["C", 0.0, 0.1667, 0.0681], ["Si", 0.1667, 0.5, 0.1091], ["Si", 0.3333, 0.8333, 0.1091], ["Si", 0.1667, 1.0, 0.1091], ["Si", 0.3333, 0.3333, 0.1091], ["Si", 0.5, 0.6667, 0.1091], ["Si", 0.5, 0.1667, 0.1091], ["Si", 0.6667, 0.5, 0.1091], ["Si", 0.8333, 0.8333, 0.1091], ["Si", 0.6667, 1.0, 0.1091], ["Si", 0.8333, 0.3333, 0.1091], ["Si", 0.0, 0.6667, 0.1091], ["Si", 0.0, 0.1667, 0.1091], ["C", 0.1667, 0.6667, 0.1227], ["C", 0.3333, 0.0, 0.1227], ["C", 0.1667, 0.1667, 0.1227], ["C", 0.3333, 0.5, 0.1227], ["C", 0.5, 0.8333, 0.1227], ["C", 0.5, 0.3333, 0.1227], ["C", 0.6667, 0.6667, 0.1227], ["C", 0.8333, 0.0, 0.1227], ["C", 0.6667, 0.1667, 0.1227], ["C", 0.8333, 0.5, 0.1227], ["C", 0.0, 0.8333, 0.1227], ["C", 0.0, 0.3333, 0.1227], ["Si", 0.1667, 0.6667, 0.1636], ["Si", 0.3333, 0.0, 0.1636], ["Si", 0.1667, 0.1667, 0.1636], ["Si", 0.3333, 0.5, 0.1636], ["Si", 0.5, 0.8333, 0.1636], ["Si", 0.5, 0.3333, 0.1636], ["Si", 0.6667, 0.6667, 0.1636], ["Si", 0.8333, 0.0, 0.1636], ["Si", 0.6667, 0.1667, 0.1636], ["Si", 0.8333, 0.5, 0.1636], ["Si", 0.0, 0.8333, 0.1636], ["Si", 0.0, 0.3333, 0.1636], ["C", 1.0, 0.5, 0.1771], ["C", 0.1667, 0.8333, 0.1771], ["C", 0.0, 0.0, 0.1771], ["C", 0.1667, 0.3333, 0.1771], ["C", 0.3333, 0.6667, 0.1771], ["C", 0.3333, 0.1667, 0.1771], ["C", 0.5, 0.5, 0.1771], ["C", 0.6667, 0.8333, 0.1771], ["C", 0.5, 1.0, 0.1771], ["C", 0.6667, 0.3333, 0.1771], ["C", 0.8333, 0.6667, 0.1771], ["C", 0.8333, 0.1667, 0.1771], ["Si", 1.0, 0.5, 0.2182], ["Si", 0.1667, 0.8333, 0.2182], ["Si", 0.0, 0.0, 0.2182], ["Si", 0.1667, 0.3333, 0.2182], ["Si", 0.3333, 0.6667, 0.2182], ["Si", 0.3333, 0.1667, 0.2182], ["Si", 0.5, 0.5, 0.2182], ["Si", 0.6667, 0.8333, 0.2182], ["Si", 0.5, 1.0, 0.2182], ["Si", 0.6667, 0.3333, 0.2182], ["Si", 0.8333, 0.6667, 0.2182], ["Si", 0.8333, 0.1667, 0.2182], ["C", 0.1667, 0.6667, 0.2318], ["C", 0.3333, 0.0, 0.2318], ["C", 0.1667, 0.1667, 0.2318], ["C", 0.3333, 0.5, 0.2318], ["C", 0.5, 0.8333, 0.2318], ["C", 0.5, 0.3333, 0.2318], ["C", 0.6667, 0.6667, 0.2318], ["C", 0.8333, 0.0, 0.2318], ["C", 0.6667, 0.1667, 0.2318], ["C", 0.8333, 0.5, 0.2318], ["C", 0.0, 0.8333, 0.2318], ["C", 0.0, 0.3333, 0.2318], ["H", 0.1667, 0.6667, 0.255], ["H", 0.3333, 0.0, 0.255], ["H", 0.1667, 0.1667, 0.255], ["H", 0.3333, 0.5, 0.255], ["H", 0.5, 0.8333, 0.255], ["H", 0.5, 0.3333, 0.255], ["H", 0.6667, 0.6667, 0.255], ["H", 0.8333, 0.0, 0.255], ["H", 0.6667, 0.1667, 0.255], ["H", 0.8333, 0.5, 0.255], ["H", 0.0, 0.8333, 0.255], ["H", 0.0, 0.3333, 0.255], ["O", 0.1658, 0.9937, 0.6805], ["N", 0.7199, 0.7926, 0.7871], ["Sc", 0.3305, 0.0011, 0.6555], ["O", 0.1711, 0.7437, 0.7946], ["Sc", 0.8469, 0.9843, 0.9387], ["O", 0.6735, 0.5152, 0.6798], ["O", 0.1759, 0.1577, 0.7465], ["Sc", 0.3821, 0.8893, 0.7802], ["O", 0.6623, 0.3327, 0.6299], ["O", 0.8697, 0.3408, 0.9127], ["Sc", 0.1631, 0.7098, 0.9533], ["N", 0.3423, 0.8441, 0.6832], ["O", 0.3519, 0.0057, 0.8154], ["O", 0.0155, 0.4249, 0.8045], ["Sc", 0.6573, 0.9194, 0.8127], ["O", 0.9856, 0.3195, 0.7406], ["O", 0.8281, 0.0099, 0.7411], ["Zr", 0.9726, 0.4592, 0.714], ["N", 0.0035, 0.5066, 0.9638], ["Sc", 0.3179, 0.6727, 0.7147], ["Sc", 0.9976, 0.6744, 0.7676], ["O", 0.8529, 0.5236, 0.7372], ["N", 0.3268, 0.5251, 0.7439], ["Zr", 0.7575, 0.6763, 0.8208], ["Sc", 0.6677, 0.8626, 0.8813], ["O", 0.9334, 0.6689, 0.8461], ["Sc", 0.8881, 0.4739, 0.8282], ["O", 0.3226, 0.1533, 0.965], ["O", 0.2376, 0.377, 0.8001], ["Sc", 0.8325, 0.5056, 0.6534], ["O", 0.6075, 0.5278, 0.8441], ["O", 0.8187, 0.6479, 0.9625], ["O", 0.9833, 0.8328, 0.7414], ["N", 0.9564, 0.2026, 0.8604], ["Sc", 0.1675, 0.9916, 0.7241], ["N", 0.8498, 0.1688, 0.9617], ["O", 0.964, 0.7998, 0.7967], ["Sc", 0.47, 0.2935, 0.9393], ["O", 0.6308, 0.996, 0.851], ["N", 0.4268, 0.7292, 0.7921], ["Sc", 0.3308, 0.4968, 0.6581], ["O", 0.1122, 0.9358, 0.8655], ["O", 0.6676, 0.8222, 0.9629], ["N", 0.8257, 0.8225, 0.6852], ["Sc", 0.8529, 0.5074, 0.9347], ["O", 0.6346, 0.568, 0.7426], ["Sc", 0.6115, 0.4102, 0.8789], ["N", 0.0163, 0.1778, 0.6856], ["O", 0.6031, 0.0556, 0.7897], ["Sc", 0.5003, 0.8376, 0.6568], ["O", 0.4998, 0.1573, 0.6811], ["Sc", 0.5422, 0.6949, 0.7579], ["Zr", 0.9277, 0.9511, 0.7764], ["Sc", 0.1919, 0.3278, 0.718], ["O", 0.9855, 0.6591, 0.6821], ["O", 0.6518, 0.0104, 0.6833], ["O", 0.764, 0.5763, 0.9032], ["Sc", 0.9863, 0.8375, 0.6567], ["O", 0.5349, 0.7144, 0.9083], ["O", 0.5086, 0.4856, 0.9639], ["Sc", 0.2817, 0.2288, 0.7863], ["O", 0.6683, 0.3383, 0.9632], ["N", 0.1056, 0.0727, 0.8103], ["O", 0.9939, 0.9857, 0.9646], ["Sc", 0.8004, 0.1657, 0.7605], ["N", 0.8362, 0.3386, 0.6799], ["O", 0.4985, 0.5011, 0.6307], ["N", 0.3262, 0.3363, 0.6836], ["N", 0.1596, 0.5025, 0.6859], ["Sc", 0.4915, 0.3331, 0.6627], ["O", 0.0098, 0.0002, 0.6294], ["Sc", 0.6552, 0.407, 0.7595], ["O", 0.4898, 0.6749, 0.6796], ["Zr", 0.1383, 0.898, 0.8243], ["O", 0.799, 0.5188, 0.7934], ["O", 0.5798, 0.2447, 0.9084], ["O", 0.6558, 0.2055, 0.7388], ["Zr", 0.2299, 0.5515, 0.781], ["O", 0.05, 0.6891, 0.918], ["Sc", 0.0361, 0.2525, 0.8188], ["O", 0.1654, 0.8337, 0.6301], ["Sc", 0.1675, 0.1676, 0.6565], ["O", 0.4837, 0.4295, 0.9083], ["Sc", 0.7983, 0.6542, 0.7132], ["N", 0.1677, 0.3349, 0.631], ["O", 0.5022, 0.0022, 0.6294], ["Sc", 0.9573, 0.7567, 0.8894], ["N", 0.006, 0.5055, 0.6312], ["Sc", 0.5544, 0.1711, 0.8172], ["O", 0.4975, 0.8511, 0.7365], ["O", 0.143, 0.6357, 0.742], ["Sc", 0.6651, 0.6772, 0.6559], ["Sc", 0.9763, 0.0197, 0.8643], ["O", 0.8267, 0.1716, 0.6291], ["O", 0.8661, 0.096, 0.7954], ["Sc", 0.6697, 0.1614, 0.9385], ["Sc", 0.6729, 0.1762, 0.6561], ["O", 0.3317, 0.6738, 0.6302], ["Zr", 0.9986, 0.3255, 0.6556], ["N", 0.3424, 0.1734, 0.6324], ["N", 0.8302, 0.6758, 0.6309], ["Zr", 0.5012, 0.0238, 0.7158], ["N", 0.4979, 0.0007, 0.9611], ["O", 0.334, 0.9881, 0.7425], ["N", 0.3262, 0.6766, 0.9608], ["O", 0.7869, 0.8603, 0.843], ["N", 0.686, 0.0175, 0.9105], ["Sc", 0.6215, 0.6161, 0.9298], ["Sc", 0.019, 0.3443, 0.9425], ["Zr", 0.8321, 0.006, 0.6979], ["O", 0.6526, 0.8286, 0.6292], ["O", 0.1703, 0.3321, 0.9641], ["O", 0.497, 0.2822, 0.788], ["Sc", 0.5057, 0.8344, 0.9396], ["Sc", 0.1602, 0.6694, 0.6583], ["N", 0.8711, 0.895, 0.9], ["Zr", 0.7695, 0.1876, 0.8761], ["N", 0.7102, 0.3087, 0.8478]]}, "definitions": "The barrier for holes is the channel's valence edge less the insulator's, and that for electrons is the insulator's conduction edge less the channel's. By our own rule, the glass's valence edge passes over one filled level for every 20 anions, which in oxides usually puts it 0.2 to 0.7 eV under the highest, and with nitrogen can put it further. Its conduction edge passes over up to as many empty levels that are spread over fewer than ten atoms.", "run_times": ["r²SCAN and HSE06 on the channel's crystal (8 atoms): 8 s on 16 vCPUs (Intel Xeon).", "melt, quench and vibrations of the glass with PET-MAD, 6 runs (108 atoms): 1,032 to 2,112 s each on 4 vCPUs (AMD EPYC, Intel Xeon).", "r²SCAN relaxation of the glass in the DFT code, 6 runs (108 atoms): 153 to 685 s each on 16 vCPUs (Intel Xeon).", "levels of the glass in the DFT code, once with HSE06 and twice with dielectric-dependent PBE0, 6 runs (108 atoms): 438 to 894 s each on 16 vCPUs (Intel Xeon).", "melt and quench of the insulator on the channel with PET-MAD, 10 runs (286 atoms): 1,206 to 2,056 s each on 16 vCPUs (AMD EPYC, Intel Xeon).", "r²SCAN relaxation of the stack in the DFT code, 10 runs (382 atoms): 222 to 568 s each on 16 vCPUs (Intel Xeon)."]}